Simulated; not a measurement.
{"film": "amorphous In–Zn oxide (In:Zn = 1:5)", "defect": "one N in place of an O", "series": "N atoms in place of O in amorphous In–Zn oxide (In:Zn = 1:5), from site to site", "method": "Plane-wave PAW DFT in our DFT code, at the one k-point (¼, ¼, ¼) and at the film's own fixed lattice. r²SCAN found the structures, with the middle of a smooth cutoff at 330 eV in the searches and then at 540 eV. HSE06, DD-PBE0 and HISS are single points at those structures, at 510 eV. DD-PBE0 has 1/ε∞ = 0.253 of exact exchange, by the film's calculated ε∞, and HISS is a double range-separated hybrid. An even number of electrons was relaxed without spin, and then tested for a lower magnetic state in r²SCAN, but not in the hybrids. \"HSE06, relaxed\" is no single point, but has each structure converged again in HSE06. At each charge DFT relaxed starting structures about the site. Where a first round of those gave a form of the wanted sort, with an even number of electrons, a learned potential proposed more. The lowest form of that sort was taken, which needn't be the lowest in the cell. Where hops were searched, it then settled, step by step, into any lower minimum that it reaches with its charge kept, either over less than 0.2 eV or, if that minimum is no hop away, by a way no higher than its lowest hop. The film wasn't annealed about it. At −1 it's the ion N³⁻ at the chosen O's site, or within 2.5 Å of it. At 0 that N has one hole, and at +1 it's bonded to a neighbouring O, wherever the two then lie. A lone N with two holes, or one that is bonded to several O, wasn't searched. A single hole counts as trapped if two atoms have at least 0.45 of its spin in r²SCAN, by Hirshfeld's moments. r²SCAN tends to spread a hole, and to distort the film too little about it. It may find none where a hybrid would, and the hybrids' single points may bind one too weakly. That, or a missed form, would make the correlation energy U too low. A formation energy has the Fermi level at the same method's conduction edge, counts N from ½N₂ and O from ½O₂ at rest, and has Kumagai and Oba's correction for a charge's images. A level (q/q′) is the Fermi level at which those charges' lowest forms tie. Unless they say otherwise, levels are counted from the same method's conduction edge in the perfect cell, with its atoms at rest, so a positive one is in the band. The valence edge is that cell's highest filled level, and a level under it means that the holes would rather be in the band. Two charges' forms may lie at different places, and what is calculated from both then includes the energy of that move. The edges are from a 2×2×2 mesh through Γ. Electrons that spread over more than a quarter of the atoms are the band's, and give no value. Atoms' charges and spins, lengths and harmonic wavenumbers are r²SCAN's, the last with all but the defect's own atoms held. A free energy adds the ideal gases, those atoms' modes and an O₂'s spin states, less the chosen O's three modes for each O of the film that those atoms include or replace, and no other change in the film's vibrations or edges. To see whether the glass itself had relaxed, each of r²SCAN's forms was undone and relaxed, which can miss a gain. A form one hop away wasn't, and may include one. It's the end of a hop that was recorded, and others may end lower. In, Ga and Zn count as bonded to O, F or N within 2.65, 2.35 and 2.5 Å, and to Cl within 0.35 more. Two anions are bonded within 2.1 Å, or 2.3 with Cl. A metal's count of O leaves out an added O₂. Its bond to O is broken or made if it passes that length by 0.15 Å on both sides. Coordinates are in Å from the middle of the defect's anions, or from the O that has most of a lone hole, as are a form's distances to the chosen site and to other forms. The film's change leaves out any atom that is added or taken out, with its bonds.", "film's_making": "The film is modelled by 6 cubic, periodic and stoichiometric cells of 150 atoms, with no surface and no hydrogen of their own. A learned potential cooled each from a melt, at 30 K/ps from 1,900 to 700 K, at no pressure. Most compositions were cooled more slowly, but those like this one then tend to crystallise. 2 more of this film's cells were dropped for beginning to crystallise. r²SCAN relaxed the cells to zero pressure, though a cube keeps a shear stress of about 1 GPa, and aged them: it put a vacancy (neutral, and +2) or a proton at each O, or a hydride beside each metal atom, relaxed, undid that and relaxed again, and kept any form that was over 0.04 eV lower with no O–O or metal–metal bond. A wider search can still find lower ones. A sputtered or ALD film isn't made so, and its structure may differ.", "known_errors": "At 30 sites of ten such defects in three compositions, r²SCAN's search was repeated with up to twice the starts and other random shakes. Of their 55 forms, 51 kept their energy within 0.05 eV. The other four differed by 0.3 to 0.5 eV (20 to 35% of r²SCAN's mean gap), two each way, so a search can miss a lower form. In cells four times as large, relaxed again in r²SCAN at the lower cutoff and with no new search, 55 formation energies moved by 0.13 eV, and 39 levels by 0.12 (root mean squares; both about 9% of that gap). Those of charged added O, of two holes and of two trapped electrons moved by up to 0.5. At the same structures, 16 r²SCAN levels differed in VASP by 0.04 eV, and 47 formation energies by 0.08 (root mean squares; 3 and 6% of that gap). From each method's conduction edge, 27 two-electron levels of added O, and of N, F or Cl in an O's place, lay on average 0.60 eV higher in r²SCAN than in the RPA with G₀W₀'s edge, and 0.42 higher in HSE06 (20 and 14% of G₀W₀'s gap). DD-PBE0's and HISS's differed from the RPA's by 2 and 4% of it (root mean squares).", "lab_check": "No energy or level of this defect in an amorphous film was compared with a measurement, so those and their trends with composition are unchecked. In crystals, the enthalpies of making Zn₃N₂, GaN and InN from their metals' oxides and N₂, with O₂ given off, were compared with measured ones, at 298 K and with r²SCAN's harmonic modes. HSE06's were 8% too low (0.39 eV for each N; a root mean square), which misses our bar of 0.2 eV, DD-PBE0's 8%, r²SCAN's 6% and HISS's 3%. HSE06's changes between metals were off by 22% of the measured changes, within our bar of 50%. In crystalline ZnO, the (0/−1) level's depth under the conduction edge was compared with a measured optical threshold. HSE06's was 45% too shallow (0.95 eV), which misses our bar of 0.3 eV, r²SCAN's 72%, DD-PBE0's 30% and HISS's 27%, though a threshold can overstate a level's depth. There HSE06 puts most of the neutral form's hole on N, as is observed. The level's change between oxides is unchecked. HSE06's gap of amorphous InGaZnO₄ is 21% under measured ones, and DD-PBE0's and HISS's are 8 to 9% over.", "cell": {"atoms": "In12 Zn60 O78", "side_Å": 12.22, "film's_density_g/cm³": 5.92}, "site": "cell 6, site 120 (Zn4), an O that was chosen at random, apart from its cell's others", "that_O_in_the_perfect_film": {"its_metals_(and_how_many_O_each_has)": "Zn at 1.96 Å (4 O), Zn at 1.99 Å (4 O), Zn at 2.01 Å (4 O), Zn at 2.09 Å (4 O)", "Bader_charge_e": -1.29, "electron's_potential_energy_over_the_mean_at_O_eV": 0.04, "atoms_within_3.5_Å_of_it_xyz": "O 0.00 0.00 0.00; Zn -0.78 1.77 -0.29; Zn 1.95 0.19 -0.34; Zn 0.17 0.02 2.01; Zn -0.69 -0.28 -1.95; Zn -1.86 -1.54 0.81; O -2.44 -0.74 -0.95; O 2.14 1.71 0.85; O 1.79 -0.06 -2.34; O -0.86 1.70 -2.35; O -1.69 -0.48 2.54; O 1.72 -1.13 2.43; O -0.50 -2.90 1.31; O 2.77 -1.65 -0.32; O -2.58 1.93 0.50; In 1.59 -2.75 0.97; O 0.24 1.69 3.04"}, "cell's_gap_eV": {"r²SCAN": 0.99, "HSE06": 2.12, "DD-PBE0": 2.84, "HISS": 3.03, "HSE06, relaxed": 2.14}, "calculated_static_permittivity_in_the_correction": 12.1, "charges": [{"charge": "+1", "starting_structures": "33, of which 1 shared their charge with a band, or had no bond to hold it", "it_is": "N bonded to an O", "bonds": ["O–N at 1.553 Å"], "its_anions": [{"atom": "O", "its_metals_(and_how_many_O_each_has)": "Zn at 2.00 Å (4 O), Zn at 2.03 Å (4 O)", "Bader_charge_e": -0.88}, {"atom": "N", "its_metals_(and_how_many_O_each_has)": "Zn at 1.94 Å (3 O), Zn at 1.97 Å (3 O), Zn at 2.14 Å (3 O)", "Bader_charge_e": -0.86}], "from_the_chosen_site_Å": 1.5, "film's_change": {"furthest_move": "Zn by 0.71 Å", "move_over_0.5_Å": "3 Zn, 2 O and 1 In", "bonds_broken": "1 In–O and 3 Zn–O", "bonds_made": "1 In–O and 4 Zn–O"}, "atoms_within_3.5_Å_xyz": "O -0.71 -0.32 -0.04; N 0.71 0.32 0.04; Zn 0.32 2.21 0.18; Zn -0.67 -1.36 1.67; Zn 1.22 0.61 -1.84; Zn -1.26 -1.53 -1.57; Zn 1.40 0.52 2.05; O -1.49 2.47 0.91; O -0.32 0.03 3.04; O 0.89 -2.50 1.69; Zn -2.99 1.18 0.23; Zn -1.55 1.53 2.68; O 0.19 -2.94 -1.88", "its_own_atoms'_wavenumbers_cm⁻¹": [700, 560, 494, 420, 342, 226], "highest_filled_Kohn–Sham_level,_where_it's_over_the_valence_edge_and_lies_at_the_defect,_from_the_conduction_edge_eV": {"HSE06": -1.94, "DD-PBE0": -2.66, "HISS": -2.83, "HSE06, relaxed": -1.8}, "formation_energy_eV": {"r²SCAN": 4.77, "HSE06": 4.96, "DD-PBE0": 5.29, "HISS": 5.56, "HSE06, relaxed": 4.97}, "of_which_the_images'_correction_in_r²SCAN_eV": 0.11, "to_add_for_a_free_energy_eV": {"against": "1 bar of N₂ and 0.2 bar of O₂"}}, {"charge": "0", "starting_structures": "9, of which 1 shared their charge with a band, or had no bond to hold it", "its_anions": [{"atom": "N", "its_metals_(and_how_many_O_each_has)": "Zn at 1.94 Å (3 O), Zn at 1.98 Å (3 O), Zn at 2.02 Å (4 O), Zn at 2.02 Å (3 O)", "Bader_charge_e": -1.23, "spin": 0.59}], "atoms_with_at_least_0.1_of_the_hole's_spin": [{"atom": "N", "its_metals_(and_how_many_O_each_has)": "Zn at 1.94 Å (3 O), Zn at 1.98 Å (3 O), Zn at 2.02 Å (4 O), Zn at 2.02 Å (3 O)", "Bader_charge_e": -1.23, "spin": 0.59, "is_the_defect's_own_atom": true}], "from_the_chosen_site_Å": 0.09, "film's_change": {"furthest_move": "In by 0.37 Å"}, "atoms_within_3.5_Å_xyz": "N 0.00 0.00 0.00; Zn -0.89 1.71 -0.22; Zn 0.09 -0.02 1.98; Zn 1.99 0.12 -0.35; Zn -0.69 -0.31 -1.88; O -2.45 -0.83 -0.78; O 2.09 1.63 0.87; Zn -2.02 -1.69 0.99; O 1.88 -0.11 -2.33; O -0.93 1.69 -2.34; O -1.76 -0.52 2.61; O 1.66 -1.18 2.49; O 2.76 -1.73 -0.27; O -0.56 -2.97 1.36; In 1.51 -2.78 1.01; O -2.69 1.90 0.54; O 0.18 1.62 3.07", "formation_energy_eV": {"r²SCAN": 4.37, "HSE06": 4.6, "DD-PBE0": 4.61, "HISS": 4.77, "HSE06, relaxed": 4.58}}, {"charge": "−1", "starting_structures": "25", "it_is": "a nitride ion", "its_anions": [{"atom": "N", "its_metals_(and_how_many_O_each_has)": "Zn at 1.94 Å (3 O), Zn at 2.00 Å (3 O), Zn at 2.03 Å (3 O), Zn at 2.05 Å (4 O), Zn at 2.06 Å (3 O)", "Bader_charge_e": -1.53}], "from_the_chosen_site_Å": 0.32, "film's_change": {"furthest_move": "O by 0.92 Å", "move_over_0.5_Å": "1 O and 1 Zn", "bonds_broken": "1 Zn–O", "bonds_made": "4 Zn–O"}, "atoms_within_3.5_Å_xyz": "N 0.00 0.00 0.00; Zn -0.64 1.83 -0.07; Zn -1.34 -1.27 0.78; Zn 1.98 0.30 -0.35; Zn -0.32 0.10 -2.02; Zn 0.42 0.24 2.00; O -2.43 0.10 -1.64; O -1.46 -0.29 2.65; O 2.28 1.88 0.77; O 1.90 0.16 -2.41; O -0.23 -2.81 1.41; O 1.95 -0.96 2.42; In 1.80 -2.57 0.93; O 2.94 -1.48 -0.41; O -2.49 2.14 0.50; O -0.40 2.26 -2.49", "its_own_atoms'_wavenumbers_cm⁻¹": [560, 516, 482], "highest_filled_Kohn–Sham_level,_where_it's_over_the_valence_edge_and_lies_at_the_defect,_from_the_conduction_edge_eV": {"HSE06": -1.61, "DD-PBE0": -2.32, "HISS": -2.41, "HSE06, relaxed": -1.64}, "formation_energy_eV": {"r²SCAN": 4.12, "HSE06": 3.89, "DD-PBE0": 3.59, "HISS": 3.76, "HSE06, relaxed": 3.87}, "of_which_the_images'_correction_in_r²SCAN_eV": 0.1, "to_add_for_a_free_energy_eV": {"against": "1 bar of N₂ and 0.2 bar of O₂", "100 °C": -0.05}}], "between_the_charges'_forms_in_r²SCAN_Å": {"+1 and 0": 1.5, "+1 and −1": 1.2, "0 and −1": 0.4}, "levels_from_the_conduction_edge_eV": {"(+1/−1)": {"r²SCAN": -0.32, "HSE06": -0.54, "DD-PBE0": -0.85, "HISS": -0.9, "HSE06, relaxed": -0.55}, "(+1/0)": {"r²SCAN": -0.39, "HSE06": -0.36, "DD-PBE0": -0.67, "HISS": -0.8, "HSE06, relaxed": -0.39}, "(0/−1)": {"r²SCAN": -0.26, "HSE06": -0.71, "DD-PBE0": -1.02, "HISS": -1.0, "HSE06, relaxed": -0.71}}, "those_levels_over_the_valence_edge_eV": {"(+1/−1)": {"r²SCAN": 0.67, "HSE06": 1.59, "DD-PBE0": 1.99, "HISS": 2.13, "HSE06, relaxed": 1.59}, "(+1/0)": {"r²SCAN": 0.6, "HSE06": 1.77, "DD-PBE0": 2.16, "HISS": 2.24, "HSE06, relaxed": 1.75}, "(0/−1)": {"r²SCAN": 0.74, "HSE06": 1.41, "DD-PBE0": 1.81, "HISS": 2.03, "HSE06, relaxed": 1.44}}, "correlation_energy_U,_the_second_electron's_level_less_the_first's_eV": {"r²SCAN": 0.14, "HSE06": -0.36, "DD-PBE0": -0.35, "HISS": -0.21, "HSE06, relaxed": -0.32}, "stablest_of_these_charges_at_the_conduction_edge,_before_any_hop": {"r²SCAN": "−1", "HSE06": "−1", "DD-PBE0": "−1", "HISS": "−1", "HSE06, relaxed": "−1"}, "those_methods_agree_on_it": true, "formation_energy_of_this_site's_bare_vacancy,_before_any_settling_elsewhere,_by_charge_eV": {"+2": {"r²SCAN": 2.62, "HSE06": 2.78, "DD-PBE0": 3.42, "HISS": 3.78, "HSE06, relaxed": 2.78}, "0": {"r²SCAN": 3.54, "HSE06": 3.37, "DD-PBE0": 3.39, "HISS": 3.81, "HSE06, relaxed": 3.36}}, "energy_of_filling_it_from_½N₂,_with_electrons_at_the_conduction_edge_eV": {"from charge 0 to −1": {"r²SCAN": 0.58, "HSE06": 0.51, "DD-PBE0": 0.2, "HISS": -0.05, "HSE06, relaxed": 0.51}, "from charge +2 to −1": {"r²SCAN": 1.5, "HSE06": 1.11, "DD-PBE0": 0.16, "HISS": -0.02, "HSE06, relaxed": 1.09}}, "note_on_the_runs": "A run of rough relaxations has up to four, with the time of all and the steps of the longest.", "run_times": ["rough r²SCAN relaxations of a search, in our DFT code, 34 runs (150 atoms): 69 to 1,947 s each on 4 vCPUs (AMD EPYC, Intel Xeon).", "relaxations with a learned potential, and not DFT, 2 runs (150 atoms): 6 to 7 s each on one shared H100.", "r²SCAN relaxation and single point, in our DFT code, 4 runs (150 atoms): 115 to 606 s each on 8 vCPUs (AMD EPYC, Intel Xeon).", "single points in HSE06, DD-PBE0, HISS, with the search for lower states, in our DFT code, 3 runs (150 atoms): 36 to 82 s each on one H100.", "HSE06 relaxation and single point, in our DFT code, 3 runs (150 atoms): 21 to 52 s each on one H100.", "r²SCAN force constants by finite differences, in our DFT code, 3 runs (150 atoms): 145 to 426 s each on 8 vCPUs (AMD EPYC, Intel Xeon).", "the molecule N₂ in each method, with its modes, in our DFT code (2 atoms): 181 s on 8 vCPUs (AMD EPYC).", "the molecule O₂ in each method, in our DFT code (2 atoms): 44 s on one H200.", "rough r²SCAN relaxations of a search, in our DFT code (150 atoms): 28 s on 8 vCPUs (AMD EPYC).", "single points in HSE06, DD-PBE0, HISS, with the search for lower states, in our DFT code (150 atoms): 672 s on 16 vCPUs (Intel Xeon).", "HSE06 relaxation and single point, in our DFT code (150 atoms): 268 s on 16 vCPUs (AMD EPYC).", "single points in r²SCAN, HSE06, DD-PBE0, HISS, with the search for lower states, in our DFT code (150 atoms): 3,629 s on 16 vCPUs (AMD EPYC).", "single points in HSE06, with the search for lower states, in our DFT code (150 atoms): 1,256 s on 16 vCPUs (AMD EPYC)."]}